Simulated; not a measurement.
{"formula": "Nb4SiTe4", "space_group": "Pbam", "property": "surface energy and work function", "of": {"face": "(1 1 0)", "termination": "Te, with Te at 0.13 Å, Te at 0.63 Å, Te at 1.13 Å, Te at 1.26 Å and 2 Nb at 1.70 Å beneath it as cut"}, "method": {"name": "r²SCAN+rVV10 on a slab", "program": "dft", "known_error": "In our r²SCAN tests, work functions were 0.2 eV too low on average and up to 0.7 (37 faces of 16 crystals), and five elements' mean surface energies within 21% of measurement; compounds' are untested."}, "notes": ["The surface stress is rough: in our test on one face of a metal, it went from 0.8 to 1.9 N/m with the mesh and the thickness.", "Layers, chains or molecules can stay where the learned potential left them, with forces under the limit, so the outer atoms' moves are unsure.", "The cut breaks no bond between nearest neighbours.", "The slab is bare and stoichiometric. A learned potential (PET-OMat) chose its cut and starting positions, from which r²SCAN+rVV10 relaxed it. A reconstruction may have been missed, and no other thickness was tried.", "The values leave out spin–orbit coupling."], "caution": "The crystal's structure or ground state is in some doubt; see the notes after the results.", "structure": {"cell": {"a": 10.635, "b": 18.392, "c": 4.834}, "sites": [["Nb", "4g", 0.0623, 0.1202, 0], ["Nb", "4g", 0.2091, 0.965, 0], ["Nb", "4h", 0.1038, 0.89, 0.5], ["Nb", "4h", 0.1913, 0.0605, 0.5], ["Si", "4e", 0, 0, 0.25], ["Te", "4g", 0.1764, 0.8124, 0], ["Te", "4g", 0.1711, 0.6033, 0], ["Te", "4h", 0.1034, 0.2065, 0.5], ["Te", "4h", 0.1432, 0.4385, 0.5]], "relaxed_in": "r²SCAN+rVV10", "starting_structure": "a calculated one from the Materials Project", "slab": {"atoms": 72, "thickness_A": 18.4, "surface_cell": {"a": 4.83, "b": 21.25, "gamma": 90.0}}}, "values": {"surface_energy_J_per_m2": 0.16, "work_function_eV": 5.02, "tensile_surface_stress_averaged_over_directions_N_per_m": 0.0, "outer_atoms_move_out_from_slab_middle_A": {"Te": 0.01}}, "ground_state": {"method": "r²SCAN+rVV10", "program": "dft", "energy_above_hull_meV_per_atom": 0, "magnetic_order": "none"}, "notes_on_the_results": {"notes": ["The remaining notes are on the crystal's structure and ground state.", "The ground state's bands, in r²SCAN+rVV10, touch or overlap only slightly, and that functional can close a real gap."]}, "run_times": {"this_property": ["The learned potential PET-OMat, first guess at the structure, which DFT may not use (36 atoms): 9 s on 4 vCPUs (AMD EPYC).", "The learned potential PET-OMat, screening and relaxations of candidate slabs, 3 runs (at most 112 atoms): from 48 s (1 face) to 8.7 min (12 faces) on 16 vCPUs, summing to 12 min.", "r²SCAN+rVV10 relaxation in a fixed cell, 2 runs (cell with vacuum, 5 steps): 2.0 min (36 atoms, 32 k-points) and 4.1 min (72 atoms, 16 k-points) on 16 vCPUs (Intel Xeon).", "r²SCAN+rVV10 relaxation in a fixed cell (36 atoms, 16 k-points, cell with vacuum, 8 steps): 8 s on one H100 GPU.", "r²SCAN+rVV10 single point, 2 runs (36 atoms, cell with vacuum): 2.4 min (72 k-points) and 4.8 min (36 k-points) on 4 vCPUs.", "r²SCAN+rVV10 single point, 3 runs: from 53 s (36 atoms, 288 k-points) to 2.2 min (72 atoms, 36 k-points, cell with vacuum) on 16 vCPUs, summing to 4.6 min.", "r²SCAN+rVV10 single point (36 atoms, 288 k-points): 6 s on one H100 GPU.", "Together these used 6.4 vCPU-hours and 14 s of an H100.", "These runs were for 3 cuts of its faces together."]}}